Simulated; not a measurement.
{"formula": "NiV11O18", "space_group": "P1", "property": "electric field gradients and quadrupole couplings", "method": {"name": "r²SCAN+U (U = 2.4 eV on Ni and 1 eV on V)", "program": "our DFT code", "known_error": "In our tests on 74 crystals, none a known magnet or with a U, 83 quadrupole couplings lay typically 10% from the measured ones, but small ones can be far off, and in four salts with nearly degenerate d orbitals Fe's Mössbauer splittings were mostly 1.6 to 3 times too large."}, "notes": ["The gradients are for atoms at rest. Vzz is the tensor's principal value of largest size. A coupling is the size of eQVzz/h, for the isotope's tabulated quadrupole moment Q (Stone, IAEA, INDC(NDS)-0833, 2021). A site's number counts its element's sites in the structure's order.", "The gradient at Ni is less sure than the known error says. In our repeats of gradients over 0.3 × 10²¹ V/m² that passed our other checks, our DFT code's and VASP's sizes differed by over a quarter at 17 of 48 sites of Ni and 12 of 44 of Ir, against 4% of all others.", "The gradients are those of the magnetic state, whose order, uneven filling of the orbitals or slight distortion can give a site a gradient or an asymmetry that the structure's symmetry forbids. Where it makes a site's atoms differ, the largest is given. An NQR line leaves out the hyperfine field of that order, which would split it.", "The remaining notes are on the crystal's structure and ground state.", "r²SCAN+U can choose the wrong magnetic order, or give one to a crystal that really has none."], "caution": "Some of these results are doubtful; see the notes after them.", "structure": {"cell": {"a": 5.457, "b": 7.411, "c": 8.701, "alpha": 113.05, "beta": 105.45, "gamma": 96.49}, "sites": [["Ni", "1a", 0.0083, -0.0025, -0.0008], ["V", "1a", 0.2623, 0.3632, 0.3283], ["V", "1a", 0.2654, 0.8672, 0.3309], ["V", "1a", 0.3354, 0.3331, 0.6662], ["V", "1a", 0.3383, 0.8335, 0.6662], ["V", "1a", 0.6031, 0.7034, -0.0008], ["V", "1a", 0.6037, 0.1933, 0.9966], ["V", "1a", 0.6659, 0.6621, 0.3297], ["V", "1a", 0.6652, 0.1638, 0.3324], ["V", "1a", 0.9332, 0.5351, 0.6672], ["V", "1a", 0.9343, 0.031, 0.6673], ["V", "1a", 1.0009, 0.4985, 0.9974], ["O", "1a", 0.0015, 0.3095, 0.1035], ["O", "1a", 0.031, 0.3288, 0.764], ["O", "1a", 0.0265, 0.329, 0.4626], ["O", "1a", 0.2343, 0.0313, 0.5621], ["O", "1a", 0.2425, 0.0379, 0.866], ["O", "1a", 0.268, 0.0646, 0.2384], ["O", "1a", 0.3416, 0.641, 0.7687], ["O", "1a", 0.3617, 0.6622, 0.1246], ["O", "1a", 0.3656, 0.6604, 0.4318], ["O", "1a", 0.5628, 0.3663, 0.535], ["O", "1a", 0.5692, 0.3661, 0.2256], ["O", "1a", 0.596, 0.3961, 0.8957], ["O", "1a", 0.6722, 0.9653, 0.4355], ["O", "1a", 0.687, 0.9952, 0.1043], ["O", "1a", 0.6958, 0.9999, 0.7906], ["O", "1a", 0.8983, 0.6937, 0.8935], ["O", "1a", 0.9023, 0.7024, 0.2049], ["O", "1a", 0.9289, 0.7244, 0.5622]], "relaxed_in": "r²SCAN+U (U = 2.4 eV on Ni and 1 eV on V)", "starting_structure": "a calculated one from the Materials Project"}, "values": {"sites": {"Ni": {"Vzz_1e21_V_per_m2": 0.73, "asymmetry": 0.65, "isotope": "61Ni", "quadrupole_coupling_size_MHz": 2.86, "highest_NQR_line_MHz": 1.53}, "V1": {"Vzz_1e21_V_per_m2": 6.31, "asymmetry": 0.92, "Vzz_axis": "at 60° to its shortest bond (to O)", "isotope": "51V", "quadrupole_coupling_size_MHz": 7.93, "highest_NQR_line_MHz": 1.54}, "V2": {"Vzz_1e21_V_per_m2": 7.25, "asymmetry": 0.22, "Vzz_axis": "at 60° to its shortest bond (to O)", "isotope": "51V", "quadrupole_coupling_size_MHz": 9.11, "highest_NQR_line_MHz": 1.94}, "V3": {"Vzz_1e21_V_per_m2": 6.74, "asymmetry": 0.76, "Vzz_axis": "at 61° to its shortest bond (to O)", "isotope": "51V", "quadrupole_coupling_size_MHz": 8.48, "highest_NQR_line_MHz": 1.7}, "V4": {"Vzz_1e21_V_per_m2": 7.07, "asymmetry": 0.7, "Vzz_axis": "at 62° to its shortest bond (to O)", "isotope": "51V", "quadrupole_coupling_size_MHz": 8.89, "highest_NQR_line_MHz": 1.81}, "V5": {"Vzz_1e21_V_per_m2": 7.21, "asymmetry": 0.47, "Vzz_axis": "at 60° to its shortest bond (to O)", "isotope": "51V", "quadrupole_coupling_size_MHz": 9.06, "highest_NQR_line_MHz": 1.9}, "V6": {"Vzz_1e21_V_per_m2": 6.77, "asymmetry": 0.64, "Vzz_axis": "at 61° to its shortest bond (to O)", "isotope": "51V", "quadrupole_coupling_size_MHz": 8.52, "highest_NQR_line_MHz": 1.75}, "V7": {"Vzz_1e21_V_per_m2": 7.33, "asymmetry": 0.4, "Vzz_axis": "at 60° to its shortest bond (to O)", "isotope": "51V", "quadrupole_coupling_size_MHz": 9.21, "highest_NQR_line_MHz": 1.94}, "V8": {"Vzz_1e21_V_per_m2": 6.58, "asymmetry": 0.75, "Vzz_axis": "at 58° to its shortest bond (to O)", "isotope": "51V", "quadrupole_coupling_size_MHz": 8.27, "highest_NQR_line_MHz": 1.67}, "V9": {"Vzz_1e21_V_per_m2": -6.24, "asymmetry": 0.99, "isotope": "51V", "quadrupole_coupling_size_MHz": 7.85, "highest_NQR_line_MHz": 1.5}, "V10": {"Vzz_1e21_V_per_m2": 7.48, "asymmetry": 0.22, "Vzz_axis": "at 60° to its shortest bond (to O)", "isotope": "51V", "quadrupole_coupling_size_MHz": 9.4, "highest_NQR_line_MHz": 2.01}, "V11": {"Vzz_1e21_V_per_m2": 6.88, "asymmetry": 0.78, "Vzz_axis": "at 54° to its shortest bond (to O)", "isotope": "51V", "quadrupole_coupling_size_MHz": 8.65, "highest_NQR_line_MHz": 1.73}, "O1": {"Vzz_1e21_V_per_m2": -3.42, "asymmetry": 0.58, "isotope": "17O", "quadrupole_coupling_size_MHz": 2.12, "highest_NQR_line_MHz": 0.601}, "O2": {"Vzz_1e21_V_per_m2": -3.57, "asymmetry": 0.13, "isotope": "17O", "quadrupole_coupling_size_MHz": 2.21, "highest_NQR_line_MHz": 0.66}, "O3": {"Vzz_1e21_V_per_m2": -3.74, "asymmetry": 0.34, "isotope": "17O", "quadrupole_coupling_size_MHz": 2.32, "highest_NQR_line_MHz": 0.68}, "O4": {"Vzz_1e21_V_per_m2": -3.79, "asymmetry": 0.15, "isotope": "17O", "quadrupole_coupling_size_MHz": 2.35, "highest_NQR_line_MHz": 0.701}, "O5": {"Vzz_1e21_V_per_m2": -3.82, "asymmetry": 0.45, "isotope": "17O", "quadrupole_coupling_size_MHz": 2.36, "highest_NQR_line_MHz": 0.684}, "O6": {"Vzz_1e21_V_per_m2": -3.8, "asymmetry": 0.3, "isotope": "17O", "quadrupole_coupling_size_MHz": 2.35, "highest_NQR_line_MHz": 0.693}, "O7": {"Vzz_1e21_V_per_m2": -3.26, "asymmetry": 0.57, "isotope": "17O", "quadrupole_coupling_size_MHz": 2.02, "highest_NQR_line_MHz": 0.573}, "O8": {"Vzz_1e21_V_per_m2": -3.3, "asymmetry": 0.27, "isotope": "17O", "quadrupole_coupling_size_MHz": 2.04, "highest_NQR_line_MHz": 0.604}, "O9": {"Vzz_1e21_V_per_m2": -3.47, "asymmetry": 0.31, "isotope": "17O", "quadrupole_coupling_size_MHz": 2.15, "highest_NQR_line_MHz": 0.633}, "O10": {"Vzz_1e21_V_per_m2": -3.53, "asymmetry": 0.3, "isotope": "17O", "quadrupole_coupling_size_MHz": 2.19, "highest_NQR_line_MHz": 0.645}, "O11": {"Vzz_1e21_V_per_m2": -3.16, "asymmetry": 0.52, "isotope": "17O", "quadrupole_coupling_size_MHz": 1.96, "highest_NQR_line_MHz": 0.561}, "O12": {"Vzz_1e21_V_per_m2": -3.42, "asymmetry": 0.25, "isotope": "17O", "quadrupole_coupling_size_MHz": 2.11, "highest_NQR_line_MHz": 0.627}, "O13": {"Vzz_1e21_V_per_m2": -3.6, "asymmetry": 0.12, "isotope": "17O", "quadrupole_coupling_size_MHz": 2.23, "highest_NQR_line_MHz": 0.667}, "O14": {"Vzz_1e21_V_per_m2": -2.54, "asymmetry": 0.83, "isotope": "17O", "quadrupole_coupling_size_MHz": 1.57, "highest_NQR_line_MHz": 0.427}, "O15": {"Vzz_1e21_V_per_m2": -2.82, "asymmetry": 0.7, "isotope": "17O", "quadrupole_coupling_size_MHz": 1.75, "highest_NQR_line_MHz": 0.486}, "O16": {"Vzz_1e21_V_per_m2": -3.86, "asymmetry": 0.44, "isotope": "17O", "quadrupole_coupling_size_MHz": 2.39, "highest_NQR_line_MHz": 0.693}, "O17": {"Vzz_1e21_V_per_m2": -3.26, "asymmetry": 0.35, "isotope": "17O", "quadrupole_coupling_size_MHz": 2.02, "highest_NQR_line_MHz": 0.591}, "O18": {"Vzz_1e21_V_per_m2": -3.01, "asymmetry": 0.28, "isotope": "17O", "quadrupole_coupling_size_MHz": 1.86, "highest_NQR_line_MHz": 0.55}}}, "ground_state": {"method": "r²SCAN+U", "program": "our DFT code", "energy_above_hull_meV_per_atom": 15, "magnetic_order": "ferrimagnetic", "kind_of_order_is_decided_in_this_method": false}, "notes_on_the_results": {"notes": ["By Löwdin's projections, V10's d orbitals hold 3.27 electrons, and dxy + dx²−y² − (dxz + dyz)/2 − dz² is +0.46, with z along the axis of Vzz; V2's d orbitals hold 3.28 electrons, and dxy + dx²−y² − (dxz + dyz)/2 − dz² is +0.43, with z along the axis of Vzz; V7's d orbitals hold 3.27 electrons, and dxy + dx²−y² − (dxz + dyz)/2 − dz² is +0.44, with z along the axis of Vzz. These counts move charge from anions to cations, so they compare only between sites with like neighbours, and to about 0.03 electron. A positive imbalance makes Vzz more positive, but uneven p orbitals, which aren't counted, often outweigh it.", "At Ni, O1, O2, O3, O4, O5, O6, O7, O8, O9, O10, O11, O12, O13, O14, O15, O16, O17 and O18, a coarser mesh of k-points may change the gradient by up to a quarter, or by 0.04 × 10²¹ V/m² where it is small.", "Where the asymmetry is near 1, Vzz's sign and axis say little.", "The remaining notes are on the crystal's structure and ground state.", "The lowest calculated mixture of competing phases rests on the fitted energy of Ni, with which that metal's compounds are usually off by 0.1 eV for each of its atoms, and seldom by over 0.3. Alloys and other metal-rich compounds of Ni are left out in r²SCAN+U, and one of them might lower the mixture.", "The magnetic order is undecided, since the lowest states are too close to rank with confidence.", "The gap depends on the order: in r²SCAN+U and on the same k-points, another state, with opposed spins and no net moment, has a gap of 0.26 eV.", "The electrons with a U may settle in several states, and this is the lowest that a search found in this cell.", "The crystal comes out as a metal with its U, which suits insulators: a U favours moments, and an order of charges or orbitals that would open a gap can be missed."]}, "run_times": {"this_property": ["Our DFT code, r²SCAN+U single point with electric field gradients, 2 runs (30 atoms, spin-polarised): 5.1 min (200 k-points) and 6.5 min (360 k-points) on 16 vCPUs (AMD EPYC).", "Our DFT code, r²SCAN+U single point (30 atoms, 324 k-points, spin-polarised): 7.3 min on 16 vCPUs (AMD EPYC).", "Together these used 5.0 vCPU-hours."]}}